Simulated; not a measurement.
{"material": "amorphous As₂₇Te₄₉Se₂₄", "family": "infrared chalcogenide glasses", "design": {"base": "Te", "second": "Se", "second_percent": 24, "third": "As", "third_percent": 27, "fourth": null, "fourth_percent": 0}, "nominal_atomic_percent": {"As": 27.0, "Se": 24.0, "Te": 49.0}, "method": "One cell of this glass, which learned potentials quenched from the melt and DFT then relaxed. One cell's values scatter about the glass's. The melts were cooled under a load, which was chosen to bring six trial glasses near their measured densities. So fast a quench leaves more disorder than a real glass has, and the composition may really crystallise or unmix. VASP then calculated the cells in r²SCAN+rVV10 at one k-point, without spin. A cell counts as relaxed if no force is over 0.15 eV/Å. A learned potential proposes how the ions follow a strain or a field, and directions in which it slides are pinned. That can leave one cell's modulus a fifth too high. The moduli are Voigt's averages, an upper bound. Neighbours are counted within 0.4 Å of the sum of their covalent radii but not across four-membered rings, and their means are over the atoms. The mean bond length averages each kind of bond's median. The formation energy is from the elements' crystals and molecules, whose runs had their own cutoff and k-meshes, with no correction. The electrons' responses are plain r²SCAN's. The spectrum is of independent electrons on a finer mesh, with the empty bands raised by HSE06's shift. Tauc's line is fitted where α is 100,000 to 400,000 per cm. The index is at 1550 nm, from that spectrum alone. The index leaves out the defects' absorption, below the Tauc gap or under 0.25 eV in r²SCAN. A nearly gapless cell's index can be a fifth from the others'.", "check_against_measurements": {"summary": "Against measurements on chalcogenide films and glasses, this method's mean error, and its root-mean-square error in a change, were: density 3% low and 4% (32 cases, and 1 with no value); Young's modulus 14% low and 20% (32 cases); index 7% high and 11% (18 cases); dielectric constant κ 4% high and 24% (8 cases, and 2 with no value); Tauc gap 22% low and 29% (27 cases). Over amorphous materials of all sorts, they were 1% high and 2% for 50 bond lengths, and 1% high and 13% for 53 coordination numbers. Between like materials the Tauc gap did no better than predicting no change. There were too few cases to judge dielectric constant κ. No formation energy or thermal conductivity was compared.", "properties": {"density": {"bar": "met", "least_change_taken_as_resolved": "10%"}, "Young's modulus": {"bar": "missed, with an error in a change of 20%, against a bar of 13% and 44% for predicting no change", "least_change_taken_as_resolved": "22%"}, "refractive index": {"bar": "missed, with an error in a change of 11%, against a bar of 3.5% and 22% for predicting no change", "least_change_taken_as_resolved": "13%"}, "mean bond length": {"bar": "missed, with an error in a change of 2.7% among films, against a bar of 2% and 22% for predicting no change", "least_change_taken_as_resolved": "4%"}, "mean coordination number": {"bar": "missed, with an error in a change of 13% (15% among films), against a bar of 10% and 69% for predicting no change", "least_change_taken_as_resolved": "17%"}}, "failed": {"Tauc gap, between like materials": "an error in a change of 29%, against a bar of 9% and 24% for predicting no change"}}, "atoms_in_the_cell": {"As": 28, "Se": 25, "Te": 51}, "density_g_per_cm3": 5.132, "youngs_modulus_gpa": 20.312, "mean_coordination": 2.462, "mean_bond_length_angstrom": 2.643, "formation_energy_ev_per_atom": 0.067, "bulk_modulus_gpa": 15.017, "shear_modulus_gpa": 7.968, "failures": [], "structure_from_the_learned_potential": {"cubic_cell_side_angstrom": 14.917, "positions_angstrom": {"As": [[13.264, 6.312, 11.872], [4.936, 10.729, 11.195], [11.381, 10.166, 8.81], [5.672, 3.349, 3.013], [13.444, 0.373, 7.622], [8.935, 13.93, 0.647], [6.091, 14.63, 5.085], [3.72, 13.213, 3.35], [7.834, 12.466, 12.388], [14.283, 1.045, 14.269], [11.548, 11.583, 12.634], [13.49, 7.534, 9.686], [12.288, 2.426, 8.334], [4.072, 2.289, 14.605], [1.304, 8.066, 7.598], [7.907, 4.08, 9.659], [14.199, 3.311, 0.347], [6.44, 5.488, 14.861], [9.732, 7.159, 1.459], [3.111, 8.025, 12.816], [14.117, 9.916, 5.717], [11.34, 13.978, 11.932], [2.103, 11.472, 6.94], [3.414, 9.681, 4.449], [7.941, 11.196, 9.041], [9.643, 0.54, 7.12], [4.303, 6.573, 0.754], [11.848, 2.828, 12.515]], "Se": [[12.019, 4.072, 14.57], [14.218, 2.308, 12.188], [6.019, 1.86, 1.129], [8.613, 10.079, 7.082], [1.026, 7.408, 9.859], [3.221, 9.483, 7.921], [10.094, 11.895, 9.954], [11.506, 13.908, 7.162], [12.972, 2.198, 6.055], [5.656, 11.833, 13.241], [13.21, 9.822, 10.393], [9.033, 2.207, 10.738], [11.759, 4.748, 10.838], [11.621, 7.587, 13.017], [2.716, 5.907, 13.977], [9.428, 4.62, 7.9], [4.855, 12.532, 5.38], [13.036, 11.664, 4.454], [12.146, 8.714, 6.348], [4.589, 8.782, 14.548], [14.755, 11.22, 7.703], [3.396, 10.998, 2.377], [2.342, 1.167, 0.909], [10.715, 0.196, 3.461], [8.267, 14.661, 13.386]], "Te": [[7.801, 2.298, 4.445], [7.114, 10.94, 2.095], [13.94, 2.633, 2.899], [13.352, 6.331, 6.186], [5.924, 8.703, 4.325], [10.281, 8.039, 9.899], [7.18, 9.339, 10.744], [11.933, 9.696, 1.211], [11.071, 3.974, 3.423], [6.548, 13.634, 1.738], [13.298, 11.68, 14.716], [12.869, 6.115, 3.403], [9.382, 1.461, 1.661], [0.858, 9.267, 13.522], [9.395, 8.41, 3.762], [2.69, 4.014, 1.994], [8.259, 0.216, 9.354], [5.102, 12.685, 9.325], [2.437, 13.244, 8.911], [2.307, 1.316, 10.844], [13.247, 7.457, 0.163], [4.98, 1.964, 10.842], [8.607, 5.555, 11.753], [6.218, 6.25, 5.725], [0.558, 4.142, 5.831], [11.789, 0.268, 14.245], [4.738, 0.984, 6.993], [0.399, 11.623, 3.241], [2.631, 5.906, 6.467], [8.923, 7.338, 7.57], [14.743, 8.593, 2.686], [5.865, 5.539, 12.313], [2.679, 13.589, 0.099], [8.167, 13.474, 6.208], [9.645, 11.157, 3.256], [1.568, 11.15, 11.585], [13.228, 14.879, 2.899], [0.55, 13.425, 12.785], [9.346, 11.057, 14.007], [13.512, 13.533, 10.572], [6.689, 2.98, 6.927], [3.687, 4.749, 8.82], [7.648, 7.809, 14.903], [5.754, 6.66, 8.461], [4.554, 0.137, 13.081], [8.637, 5.362, 3.031], [2.253, 7.533, 3.464], [1.379, 14.103, 4.289], [1.454, 2.265, 8.306], [3.501, 2.603, 4.305], [14.281, 3.823, 9.338]]}}, "structure_relaxed_by_dft": {"cubic_cell_side_angstrom": 15.071, "positions_angstrom": {"As": [[13.236, 6.427, 12.507], [4.967, 10.802, 11.138], [11.613, 10.13, 9.144], [5.782, 3.323, 3.376], [13.533, 0.26, 7.739], [8.982, 13.827, 0.584], [6.21, 14.707, 5.107], [3.735, 13.331, 3.396], [7.749, 12.821, 12.31], [14.703, 1.299, 14.404], [11.486, 11.903, 13.05], [13.615, 7.46, 10.2], [12.274, 2.27, 8.401], [4.356, 2.535, 15.049], [0.958, 8.036, 8.095], [8.301, 3.873, 9.808], [14.394, 3.468, 0.44], [6.53, 5.317, 14.855], [10.1, 7.01, 1.446], [3.283, 8.223, 12.918], [14.142, 10.008, 5.641], [11.435, 14.258, 12.15], [1.884, 11.476, 7.039], [2.723, 9.608, 4.136], [8.202, 11.294, 9.16], [9.798, 0.272, 7.02], [4.644, 6.778, 0.622], [12.056, 2.901, 12.771]], "Se": [[12.127, 4.027, 14.935], [14.373, 2.485, 12.248], [5.973, 1.701, 1.586], [9.152, 10.15, 7.297], [0.98, 7.145, 10.32], [2.893, 9.459, 8.124], [10.346, 11.926, 10.181], [11.711, 13.859, 7.137], [13.061, 2.071, 6.103], [5.525, 12.149, 13.064], [13.57, 9.809, 10.741], [9.478, 1.911, 10.642], [11.697, 4.826, 11.272], [11.607, 7.9, 13.362], [2.787, 6.219, 14.219], [9.762, 4.715, 8.085], [4.778, 12.723, 5.489], [13.193, 11.671, 4.163], [12.156, 8.848, 6.214], [5.171, 8.77, 14.343], [14.626, 11.396, 7.617], [3.535, 11.135, 2.386], [2.346, 1.946, 1.127], [10.862, 0.214, 3.467], [8.262, 14.84, 13.582]], "Te": [[7.958, 2.164, 4.551], [7.366, 10.733, 2.406], [14.309, 2.605, 2.997], [13.44, 6.494, 5.937], [5.27, 8.728, 4.416], [10.346, 8.058, 10.212], [7.261, 9.454, 10.776], [11.294, 9.802, 1.048], [11.293, 3.86, 3.499], [6.746, 13.397, 1.944], [12.437, 12.551, 0.375], [12.868, 6.094, 3.234], [9.438, 1.216, 1.598], [1.821, 10.183, 14.021], [9.091, 7.817, 3.719], [2.77, 4.195, 2.414], [8.484, 0.009, 9.296], [5.181, 12.508, 9.103], [2.499, 13.292, 8.9], [2.757, 1.631, 11.42], [14.157, 9.163, 13.757], [5.263, 2.979, 11.077], [8.973, 5.257, 11.969], [5.951, 6.343, 5.67], [0.231, 3.99, 6.131], [12.252, 0.224, 14.521], [5.071, 1.1, 7.068], [0.302, 11.642, 2.833], [2.185, 6.074, 6.623], [9.17, 7.364, 7.762], [14.381, 8.772, 1.594], [5.955, 5.525, 12.25], [2.718, 13.923, 15.046], [8.24, 13.384, 6.165], [9.964, 10.795, 3.303], [1.85, 11.648, 11.517], [13.404, 0.018, 2.924], [0.671, 13.794, 12.821], [9.042, 11.196, 13.903], [13.56, 13.664, 10.759], [7.104, 3.074, 7.055], [3.645, 4.833, 8.685], [8.046, 7.481, 14.83], [5.722, 6.723, 8.415], [4.652, 0.242, 13.719], [8.785, 5.085, 2.892], [1.893, 7.828, 2.407], [1.281, 13.888, 4.281], [1.434, 2.292, 8.979], [3.638, 2.624, 4.757], [14.177, 3.777, 9.46]]}}, "run_times": ["melt and quench on a learned NEP in LAMMPS, and an anneal on PET-MAD-S 1.6, 6 runs (96 to 104 atoms): 945 to 1,621 s each on 4 vCPUs (AMD EPYC).", "r²SCAN+rVV10 relaxation in VASP, 6 runs (96 to 104 atoms): 934 to 2,341 s each on 16 vCPUs (AMD EPYC, Intel Xeon).", "r²SCAN response to a field in VASP, with no result, 2 runs: 112 to 142 s each on 16 vCPUs (AMD EPYC, Intel Xeon).", "r²SCAN+rVV10 elastic constants in VASP, 5 runs (96 to 104 atoms): 897 to 1,914 s each on 16 vCPUs (AMD EPYC, Intel Xeon).", "HSE06 levels in VASP, 4 runs (96 to 104 atoms): 181 to 310 s each on 16 vCPUs (AMD EPYC).", "r²SCAN optical spectrum in VASP, 4 runs (96 to 104 atoms): 344 to 1,093 s each on 16 vCPUs (AMD EPYC, Intel Xeon).", "r²SCAN response to a field in VASP, 2 runs (96 to 104 atoms): 5,942 to 6,914 s each on 16 vCPUs (AMD EPYC, Intel Xeon).", "r²SCAN+rVV10 elastic constants in VASP, with no result: 1,564 s on 16 vCPUs (AMD EPYC)."]}